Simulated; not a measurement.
{"property": "capture of carriers at a defect's level", "host": "β-Si₃N₄", "formula": "Si3N4", "space_group": "P6_3/m", "defect": "Os on a site of Si", "symbol": "Os_Si", "level": "(-4/-5)", "method": "Every value is calculated by DFT, and not measured, in our plane-wave PAW DFT code. Each is under its method's name: the screened hybrid HSE06; DD-r²SCAN, which is r²SCAN with a share of 1/ε∞ = 0.248 of unscreened exact exchange; the middle-range hybrid HISS; or plain r²SCAN, whose gap is too narrow. The cell has 168 sites, on r²SCAN's lattice, with one mean-value k-point and smooth cutoffs centred on 480 eV (HSE06 and HISS) and 540 eV (DD-r²SCAN and r²SCAN). Each charge's start came from a search of many sites, shapes and spins in r²SCAN and HSE06. HSE06 relaxed those starts. To find two states that a downhill path joins, one charge's structure is then given the other charge and relaxed. Each method relaxed both states at those spins, and followed each along the line through the minima, with closed shells kept unpolarised. Lower electronic states were searched for at both minima's structures, and not at the other points. The points take a looser SCF tolerance than the default, which moved a test's energy by under 0.2 meV. Where the carrier leaves its orbital on the defect, the difference of the two curves is extended as a straight line. Levels have Kumagai and Oba's correction (Phys. Rev. B 89, 195205), and count from that method's own band edges. The ions beyond the cell are added, as a second vibration that a point charge displaces, to the relaxation energies, Huang–Rhys factors, light, barriers and cross-sections. Cross-sections follow Alkauskas, Yan and Van de Walle (Phys. Rev. B 90, 075202), on each method's anharmonic curves. All take HSE06's electron–phonon coupling with the bands within 26 meV of the edge, uncorrected for the cell's charge, and a point charge's Sommerfeld factor at HSE06's harmonic mean mass. That analysis is by our own code. There is no spin–orbit coupling, dispersion term, vibrational entropy or narrowing of the gap by vibrations.", "lab_check": {"result": "This kind missed most of the marks that were set before it was compared with measurements. Only its levels passed. The figures are HSE06's, mostly for Si, Ge and GaN, and no gate oxide or silicon nitride was checked.", "levels": "Passed in HSE06 and DD-r²SCAN, and missed in the other two. 55 of 57 were found, and missed by 0.13 eV on average (10% of the gap), and by up to 0.67. DD-r²SCAN's missed by 0.13, HISS's by 0.18 and r²SCAN's by 0.28. Differences within a host missed by 0.14 eV, which is 90% of their mean size, though those over 0.2 eV had the right sign in 93% of pairs. The only three in oxides (Ga₂O₃ and ZnO) were all about 0.4 eV too shallow (34 to 71% of their depth). HSE06's gaps of GaN and AlN are 8% too narrow, and the other hybrids' 5 to 16% too wide. Oxides' gaps may be further off.", "relaxation_energies": "Missed. 20 were too large by 0.17 eV on average (53% of the measured mean), as an offset and not a factor, and the other hybrids' were larger still. In GaN about 0.07 eV of that comes from how the measured ones are defined. Changes within a host were good to 28%, and those over 0.1 eV had the right sign in 96% of pairs. Ten phonon energies were 37% too low, largely as they leave out the ions beyond the cell.", "light": "Missed. All 16 energies were too low, by 0.45 eV on average (17%; DD-r²SCAN's missed by 12% and HISS's by 11%) and by up to 1.3 in ZnO, though changes over 0.2 eV within a host all had the right sign. Ten widths in GaN were within 11% on average, but their order was unreliable.", "cross_sections": "Missed badly. 30 of 44 got a value. The 16 that release under three times their relaxation energy were off by a median factor of 10, and by up to 10⁵. The other 14 were off by a median factor of about 6,000, and by up to 10¹⁰ or more, nearly all too low, as were all 7 at attractive centres.", "barriers": "Missed. The cross-sections' own had a value for only 11, which missed by 0.02 eV on average, or as much as their size. Of the 16 classical barriers on the curves, 8 were under 0.1 eV, and the rest were 0.12 to 2.3 eV. So a high barrier or a small cross-section here doesn't show that the real capture is slow."}, "known_error": "A random sample, of 69 levels of 25 defects, was repeated in HSE06 in a cell about twice as large, at one k-point. In gaps over 2 eV the levels moved by 0.3% of the gap on average, the relaxation energies by 1.5% of their mean and the barriers by 5% of theirs. In narrower gaps those were 1.3%, 7% and 27%, the last mostly in a few cases. Cross-sections typically moved under twofold, but at worst by over 10⁵ (in Ge). By the later, fuller set of those repeats, about one in nine distances between the minima, and one in seven Huang–Rhys factors, moved by 10% or more. Searching 26 crossings in all coordinates changed their barriers by about 20% of their mean, and lowered 5 by over 0.1 eV. In a small cell, VASP's HSE06 repeated 172 sums of the two relaxation energies to 0.3% of their mean in the wider gaps, and to 0.5% in the narrower. In one more it ended in another electronic state, and was 55% higher. A barrier that rests on an extended curve is rough. Searching 47 defects again, with three times the random moves, found a state that was over 0.1 eV lower at 5 of their 154 stable charges (3%), all in oxides.", "definitions": "Q is the mass-weighted distance along the straight line from the higher charge's minimum (x = 0) to the lower's (x = 1). A charge's relaxation energy is its energy at the other's structure above its own minimum. Its phonon energy is from the cell's curvature along Q about that minimum, and its Huang–Rhys factor counts the phonons in its relaxation. A barrier on the curves is the least classical energy at which the two states meet, with the carrier at its band's edge. Tunnelling or a crossing off the line can make a real activation energy far lower, and a repulsive centre's field adds to it. Marcus's is (released − λ)²/4λ, for the mean relaxation energy λ, where the two are within twofold. A capture is inverted if it releases more than the final charge's relaxation energy. Light's energies are vertical ones, between the level and that band's edge. They're given where they lie in the gap and both charges keep the carrier on the defect, and don't show that it glows. A width is at half height, for a Gaussian. It takes one vibration along the line for all those in the cell, and so is narrower than they would give wherever soft and stiff ones both take part. A cross-section is for direct capture by many phonons alone, into one final structure, and is the coefficient over √(3kT/m), with the density-of-states mass. It leaves out capture through excited or hydrogen-like states, other vibrations, Auger capture and light, so a real one can be far larger. The carrier is taken to be in its band, though many oxides trap holes by themselves. A host's atom between the sites, with an empty site beside it, has sometimes just swung aside by about 1 Å, with its bonds whole. A small v is a vacancy.", "notes_with_values_in_HSE06_unless_they_name_another_method": ["Some of these results are doubtful; see the notes after them."], "band_gap_eV": {"HSE06": 5.77, "DD-r²SCAN": 6.95, "HISS": 6.62, "r²SCAN": 4.99}, "level_above_valence_band_eV": {"HSE06": 5.26, "DD-r²SCAN": 5.9, "HISS": 5.9, "r²SCAN": 4.62}, "distance_between_the_minima_u½Å": {"HSE06": 3.62, "DD-r²SCAN": 3.32, "HISS": 1.84, "r²SCAN": 3.5}, "longest_move_of_an_atom_Å": {"HSE06": 0.48, "DD-r²SCAN": 0.44, "HISS": 0.26, "r²SCAN": 0.46}, "part_of_each_relaxation_energy_from_ions_beyond_the_cell_eV": 0.21, "states": [{"charge": -4, "net_spin_μB": 2, "structure_in_HSE06": "One N lies between the sites, with 1 Si at 1.81 Å and 1 Os at 1.85 Å. One Os lies about midway between a 4-fold site of Si and a 3-fold site of N, both empty, with 4 N at 1.85 to 2.28 Å and 2 Si at 2.29 Å. Those two atoms are 1.85 Å apart.", "relaxation_energy_eV": {"HSE06": 0.9, "DD-r²SCAN": 0.87, "HISS": 0.86, "r²SCAN": 0.85}, "phonon_energy_meV": {"HSE06": 26, "DD-r²SCAN": 24, "HISS": 40, "r²SCAN": 25}, "Huang_Rhys_factor": {"HSE06": 29.0, "DD-r²SCAN": 29.0, "HISS": 18.0, "r²SCAN": 27.0}}, {"charge": -5, "net_spin_μB": 1, "structure_in_HSE06": "One Si lies between the sites, with 4 N at 1.67 to 1.77 Å. One N lies between the sites, with 1 Si at 1.67 Å and 1 Os at 1.95 Å. One Os lies about midway between a 4-fold site of Si and a 3-fold site of N, both empty, with 4 N at 1.95 to 2.27 Å and 2 Si at 2.26 Å. A 4-fold site of Si is empty, 1.02 Å from the Si, 2.69 Å from the N and 3.88 Å from the Os.", "relaxation_energy_eV": {"HSE06": 1.14, "DD-r²SCAN": 1.16, "HISS": 0.92, "r²SCAN": 1.07}, "phonon_energy_meV": {"HSE06": 29, "DD-r²SCAN": 31, "HISS": 43, "r²SCAN": 29}, "Huang_Rhys_factor": {"HSE06": 34.0, "DD-r²SCAN": 32.0, "HISS": 18.0, "r²SCAN": 31.0}}], "electron_capture": {"reaction": "Os_Si(-4) + e⁻ → Os_Si(-5)", "centre": "repulsive", "energy_released_eV": {"HSE06": 0.51, "DD-r²SCAN": 1.05, "HISS": 0.73, "r²SCAN": 0.37}, "barrier_on_the_curves_eV": {"HSE06": 0.09, "DD-r²SCAN": 0.0, "HISS": 0.01}, "Marcus's_barrier_eV": {"HSE06": 0.06, "DD-r²SCAN": 0.0, "HISS": 0.01, "r²SCAN": 0.09}, "absorbed_light_that_frees_the_carrier_eV": {"HSE06": 1.41, "DD-r²SCAN": 1.92, "HISS": 1.59, "r²SCAN": 1.21}, "doubts_on_the_cross_section": "A point charge overstates the repulsion of so heavy or weakly screened a carrier.", "direct_multiphonon_cross_section_at_300_K_cm²": {"HSE06": "under 1e-24", "DD-r²SCAN": 2.1e-23, "r²SCAN": "under 1e-24"}, "in_HSE06": {"coupling_eV_per_u½Å": 0.026, "coupling_taken_at": "Os_Si(-5)", "Sommerfeld_factor_at_300_K": 1.8e-09}}, "hole_capture": {"reaction": "Os_Si(-5) + h⁺ → Os_Si(-4)", "centre": "attractive", "energy_released_eV": {"HSE06": 5.26, "DD-r²SCAN": 5.9, "HISS": 5.9, "r²SCAN": 4.62}, "barrier_rests_on_an_extended_curve_in": "HSE06, DD-r²SCAN, HISS and r²SCAN", "barrier_on_the_curves_eV": {"HSE06": "over 2.5", "DD-r²SCAN": "over 2.5", "HISS": "over 2.5", "r²SCAN": "over 2.5"}, "Marcus's_barrier_eV": {"HSE06": "over 2.5", "DD-r²SCAN": "over 2.5", "HISS": "over 2.5", "r²SCAN": "over 2.5"}, "emitted_light_eV": {"HSE06": 4.36, "DD-r²SCAN": 5.03, "HISS": 5.04, "r²SCAN": 3.77}, "its_width_at_0_K_eV": {"HSE06": 0.47, "DD-r²SCAN": 0.48, "HISS": 0.54, "r²SCAN": 0.46}, "doubts_on_the_cross_section": "In HSE06 the capture releases over three times its relaxation energy, where one vibration gives far too little, and other routes usually take over. An attractive centre often captures much faster through its hydrogen-like states.", "direct_multiphonon_cross_section_at_300_K_cm²": {"HSE06": "under 1e-24", "DD-r²SCAN": "under 1e-24", "r²SCAN": "under 1e-24"}, "in_HSE06": {"coupling_eV_per_u½Å": 0.036, "coupling_taken_at": "Os_Si(-4)", "Sommerfeld_factor_at_300_K": 100.0}}, "agreement_between_methods": {"the_level_lies": {"in the gap's upper half": "HSE06, DD-r²SCAN, HISS and r²SCAN"}, "the_lower_barrier_on_the_curves_is": {"the electron's": "HSE06, DD-r²SCAN, HISS and r²SCAN"}, "the_electron's_capture_is": {"not inverted": "HSE06, DD-r²SCAN, HISS and r²SCAN"}, "the_hole's_capture_is": {"inverted": "HSE06, DD-r²SCAN, HISS and r²SCAN"}, "range_of_λ_among_the_hybrids_as_percent_of_its_mean": 13}, "atoms_in_HSE06": {"orbital_that_takes_the_carrier": "By Löwdin's projections at x = 0.5 and one k-point, which can make like atoms differ, it has 52% on Os1 (mostly d) and 29% on N1 (mostly p), and 1% on the half of the atoms that is furthest from the defect.", "bonds_and_near_distances_that_change_most_Å_from_-4_to_-5": ["Si1–N5 2.133 → 2.815", "Si1–N1 1.812 → 1.674", "N1–Os1 1.848 → 1.949", "N4–Os1 2.285 → 2.222", "N5–Si2 1.691 → 1.629", "Si3–N5 1.694 → 1.633"], "columns": "atom | place at x = 0, in Å from the defect's middle | move to x = 1, in Å | moments at x = 0 and 1, in μB | Bader charges likewise", "nearest_atoms": ["N1 | -0.04 0.92 0.00 | 0.42 0.01 0.00 | 0.76 0.38 | -1.32 -1.62", "Os1 | 0.04 -0.92 0.00 | 0.02 -0.07 0.00 | 0.92 0.45 | -0.01 -0.36", "Si1 | -1.50 2.00 0.00 | 0.42 -0.23 0.00 | 0.07 0.05 | 3.15 3.14", "N2 | 1.64 -1.00 -1.59 | 0.04 -0.04 -0.01 | 0.01 0.01 | -2.24 -2.25", "N3 | 1.64 -1.00 1.59 | 0.04 -0.04 0.00 | 0.01 0.01 | -2.24 -2.25", "N4 | 0.44 -3.17 0.01 | 0.00 0.00 0.00 | 0.03 0.02 | -2.24 -2.24", "N5 | -3.20 3.29 -0.01 | -0.16 0.13 0.00 | 0.00 0.00 | -2.32 -2.31", "Si2 | -3.02 4.98 -0.01 | -0.06 0.06 0.00 | 0.00 0.00 | 3.17 3.17", "Si3 | -4.78 2.70 0.00 | -0.05 0.03 0.00 | 0.00 0.00 | 3.17 3.17"]}, "curves_in_HSE06": {"columns": "x | Q in u½Å | the cell's energy in eV above its own minimum, of Os_Si(-4) | of Os_Si(-5). Brackets mark a point that the curve leaves out, as one charge's electrons are changing their state there or before it, and a dash one that wasn't obtained.", "points": ["-0.91 | -3.31 | 2.701 | 4.941", "-0.76 | -2.76 | 1.485 | 3.545", "-0.57 | -2.08 | 0.646 | 2.459", "-0.43 | -1.57 | 0.304 | 1.915", "0.00 | 0.00 | 0.000 | 0.931", "0.25 | 0.91 | 0.051 | 0.565", "0.50 | 1.81 | 0.180 | 0.277", "0.75 | 2.72 | 0.384 | 0.076", "1.00 | 3.62 | 0.695 | 0.000", "1.35 | 4.88 | 1.381 | 0.178", "1.63 | 5.89 | 2.209 | 0.621", "1.92 | 6.96 | 3.374 | 1.412", "2.23 | 8.07 | (4.859) | 2.605"]}, "host_crystal": {"primitive_cell_Å": ["0.0000 0.0000 -2.9061", "3.8027 -6.5865 0.0000", "-7.6055 0.0000 0.0000"], "supercell_matrix": [[0, 2, 1], [0, 1, -1], [-4, -1, 0]], "nearest_image_Å": 13.2, "means_over_directions_in_r²SCAN": {"optical_permittivity": 4.02, "static_permittivity": 7.75, "mean_longitudinal_optical_phonon_meV": 130}, "masses_of_one_band_and_valley_in_HSE06": {"electron": {"density_of_states": 0.71, "harmonic_mean": 0.47}, "hole": {"density_of_states": 1.0, "harmonic_mean": 0.96}}}, "notes_on_the_results": {"notes_with_values_in_HSE06_unless_they_name_another_method": ["Os_Si(-4) is never the lowest charge (a negative U), by at least 0.18 eV: -3 and -5 are equal at 4.62 eV from the valence band's edge.", "In the search for starts Os_Si(-4) had another spin within 0.1 eV, so its spin is undecided.", "This Os_Si(-5) lies 0.82 eV above the lowest that was found at that charge, and so is metastable. The level between the two charges' lowest states is at 4.45 eV from the valence band's edge.", "In HSE06, DD-r²SCAN, HISS and r²SCAN the charge correction of Os_Si(-4) is large or fits poorly, so the level is less sure.", "In HSE06, DD-r²SCAN, HISS and r²SCAN the charge correction of Os_Si(-5) is large or fits poorly, so the level is less sure.", "In HISS an atom ended over 0.25 Å from its start, so the values are for another structure than HSE06's."]}, "run_times": ["HSE06 relaxation and search for lower electronic states in our DFT code, 4 runs (168 atoms): 27 to 41 s each on one H200.", "HSE06 in our DFT code: both charges' relaxations, the points of both curves, and the searches for lower electronic states (168 atoms): 198 s on one H200.", "HSE06 relaxation of the perfect supercell, and band edges in the primitive cell, in our DFT code (168 atoms): 27 s on one H200.", "HSE06 electron–phonon couplings with the band edges in our DFT code (168 atoms): 116 s on one H200.", "DD-r²SCAN in our DFT code: both charges' relaxations, the points of both curves, and the searches for lower electronic states (168 atoms): 258 s on one H200.", "DD-r²SCAN relaxation of the perfect supercell, and band edges in the primitive cell, in our DFT code (168 atoms): 16 s on one H200.", "HISS in our DFT code: both charges' relaxations, the points of both curves, and the searches for lower electronic states (168 atoms): 340 s on one H200.", "HISS relaxation of the perfect supercell, and band edges in the primitive cell, in our DFT code (168 atoms): 37 s on one H200.", "r²SCAN in our DFT code: both charges' relaxations, the points of both curves, and the searches for lower electronic states (168 atoms): 787 s on 32 vCPUs (AMD EPYC).", "r²SCAN relaxation of the perfect supercell, and band edges in the primitive cell, in our DFT code (168 atoms): 9 s on 32 vCPUs (AMD EPYC)."]}